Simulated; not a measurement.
{"formula": "Ca0.5Y0.5Mo6S8", "space_group": "R-3", "property": "random alloy", "of": {"alloy": "Ca1-xYxMo6S8", "x": 0.5}, "method": {"name": "r²SCAN on a special quasirandom cell of 120 atoms, at 0 K and without the entropy of mixing", "program": "The DFT code, and icet 4.0 for the arrangement", "known_error": "We have no test on such alloys, and in our tests on eight alloys of two metals, the mixing energy missed the measured or fitted one by 17 meV per atom on average, and by 48 in Cu–Au."}, "notes": ["In our tests two codes' mixing energies differed by up to 1.3 meV per atom, which here would be 0.08 eV in the interaction parameter.", "Neither end member was found to have moments, and the cell was calculated without spin.", "The cell holds only 4 Ca atoms, so it is a rough stand-in for a random alloy.", "The distances are means over each shared site's 8 nearest atoms."], "values": {"mixing_energy_meV_per_atom": 0.1, "interaction_parameter_eV_per_shared_site": 0.006, "formation_energy_eV_per_atom": -1.047, "density_g_per_cm3": 5.37, "volume_Å3_per_atom": 18.48, "volume_above_vegards_law_percent": 0.2, "mean_nearest_neighbour_distances_Å": {"Ca–S": 2.99, "Y–S": 2.95}}, "structure": {"cell": {"a": 9.206, "c": 11.331}, "sites": [[{"Ca": 0.5, "Y": 0.5}, "3a", 0, 0, 0], ["Mo", "18f", 0.0168, 0.1738, 0.4024], ["S", "6c", 0, 0, 0.2387], ["S", "18f", 0.0031, 0.3784, 0.2514]], "relaxed_in": "r²SCAN", "starting_structure": "one between the relaxed CaMo6S8 and YMo6S8, both begun in the structure of CaMo6S8, which is a calculated one from the Materials Project"}, "ground_state": {"method": "r²SCAN", "program": "dft", "energy_above_hull_meV_per_atom": 0}, "notes_on_the_results": {"notes": ["The mixing energy takes the end members on the cell's own k-points, and would be 0.1 meV per atom with them on their usual meshes. In our tests on small cells of metals, the k-points left errors of up to 4 meV per atom in the mixing energy.", "The structure is the supercell's average, in CaMo6S8's symmetry, and the atoms lie up to 0.23 Å from its sites. A learned potential took the relaxation's first steps, and DFT finished it.", "The formation energy is relative to fcc Ca, hcp Y (ferromagnetic in r²SCAN, unlike the real metal; the moments lower that metal by about 40 meV per Y atom), bcc Mo and orthorhombic S₈."]}, "run_times": {"this_property": ["r²SCAN single point, 3 runs (15 atoms): from 9 s (32 k-points, spin-polarised) to 12 s (128 k-points, light settings) on 4 vCPUs (AMD EPYC), summing to 31 s.", "r²SCAN single point, 9 runs: from 6 s (15 atoms, 324 k-points) to 17 s (15 atoms, 112 k-points, spin-polarised, light settings) on 16 vCPUs (AMD EPYC), summing to 89 s.", "r²SCAN relaxation, 2 runs (15 atoms, 128 k-points, spin-polarised, 6 steps): 21 to 32 s each on 16 vCPUs (AMD EPYC).", "r²SCAN single point with band energies (15 atoms, 196 k-points, bands at 136 k-points): 12 s on 16 vCPUs (AMD EPYC).", "The learned potential PET-MAD, first guess at the structure, which DFT may not use (15 atoms): 18 s on 4 vCPUs (AMD EPYC).", "r²SCAN single point, 2 runs (15 atoms): 9 s (128 k-points, light settings) and 11 s (32 k-points, spin-polarised) on 4 vCPUs (AMD EPYC).", "r²SCAN single point, 6 runs: from 7 s (15 atoms, 128 k-points, spin-polarised, light settings) to 5.5 min (120 atoms, 48 k-points) on 16 vCPUs (AMD EPYC), summing to 6.9 min.", "r²SCAN relaxation, 2 runs: 8 s (15 atoms, 128 k-points, 5 steps) and 3.4 min (120 atoms, 3×3×3 k-mesh, 2 steps) on 16 vCPUs (AMD EPYC).", "r²SCAN single point with band energies (15 atoms, 196 k-points, bands at 148 k-points): 14 s on 16 vCPUs (AMD EPYC).", "The learned potential PET-MAD, relaxations of the shaken end members, with the choice of their supercell (120 atoms): 48 s on 4 vCPUs (Intel Xeon).", "icet and the learned potential PET-MAD, search for a special quasirandom structure, and its relaxation to start DFT from (120 atoms): 49 s on 4 vCPUs (Intel Xeon).", "r²SCAN relaxation, unconverged (120 atoms, 3×3×3 k-mesh, 6 steps): 14 min on 16 vCPUs (AMD EPYC).", "Together these used 7.3 vCPU-hours.", "Its runs, timed or not, include those on its pure end members."]}}